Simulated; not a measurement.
{"formula": "Ba2CuMgMn2F14", "space_group": "P-1", "property": "relaxed structure and formation energy", "method": {"name": "r²SCAN+U (U = 3 eV on Cu and 1.7 eV on Mn)", "program": "dft", "known_error": "On oxides, oxysalts and halides of mono- and divalent Cu in our tests, each left out of the fit of its elements' energies, it missed measured formation enthalpies by 0.02 eV per atom on average. Its competing phases and elements may have used any of our builds. Put on one zero, their energies agreed within 0.13 meV per atom in nine of ten, but about one magnetic run in fifty ended in another state."}, "notes": ["The hull is built from a list of measured and predicted phases of these elements, in the same method. Most of those were relaxed by a learned potential and then loosely by DFT, which in a few left the potential's cell as it was.", "The energies of the metals with a U, and of O₂, F₂ and Cl₂, each have a shift that is fitted to measured formation enthalpies.", "In our tests on fluorides of Cr and Co, the method favoured the metal's higher valence by about 0.2 eV per metal atom, which bears on the energy above the hull.", "A label such as Ba1 counts that element's sites, in the structure's order.", "In our tests on five chlorides and bromides, the gap in r²SCAN with a U was up to 1.5 eV too narrow. We have tested no fluoride, whose gap may be several eV too narrow.", "r²SCAN+U can choose the wrong magnetic order, or give one to a crystal that really has none.", "Where Cu is beyond divalent, the gap and the moments can be false: r²SCAN with a U gave both to LaCuO₃, whose films are paramagnetic metals (Wang et al., arXiv:2504.07369, 2025)."], "caution": "Some of these results are doubtful; see the notes after them.", "values": {"formation_energy_eV_per_atom": -3.251, "energy_above_hull_meV_per_atom": 26, "band_gap_eV": 1.89, "gap_is_direct": true, "least_direct_gap_eV": 1.89, "density_g_per_cm3": 4.66, "volume_Å3_per_atom": 13.17, "magnetic_order": "ferrimagnetic", "kind_of_order_is_decided_in_this_method": false, "net_moment_μB_per_formula_unit": 7.0, "dimensions_of_bonding": 3, "is_polar": false, "nearest_neighbours_Å": {"Mn–F": 1.82, "Cu–F": 1.89, "Mg–F": 2.05, "Ba–F": 2.58}, "neighbours": {"Ba1 and Ba2": "10 F at 2.58 to 3.08 Å [more F from 3.36 Å]", "Cu1": "6 F (2 at 1.89, 2 at 1.94 and 2 at 2.43 Å) [CuF₆ octahedron, uneven bonds, angles 83 to 97°]", "Cu2": "6 F (2 at 1.92, 2 at 1.94 and 2 at 2.30 Å) [CuF₆ octahedron, uneven bonds, angles 84 to 96°]", "Mg": "7 F at 2.05 to 2.33 Å", "Mn1 and Mn2": "6 F at 1.82 to 2.13 Å [MnF₆ octahedron, uneven bonds, angles 82 to 101°]", "F1 and F5": "1 Cu at 1.92 to 1.94 Å, 1 Mg at 2.05 to 2.08 Å and 1 Ba at 2.70 to 2.72 Å", "F2 and F10": "1 Mn at 1.91 to 1.93 Å, 1 Cu at 2.30 to 2.43 Å (Mn–F–Cu 117 to 118°) and 2 Ba at 2.75 to 2.93 Å", "F3, F9 and F12": "1 Mn at 1.83 to 1.93 Å, 1 Mg at 2.05 to 2.16 Å and 1 Ba at 2.78 to 2.96 Å", "F4": "1 Mg at 2.12 Å, 1 Mn at 2.13 Å and 2 Ba at 2.76 and 2.82 Å", "F6": "1 Mn at 1.82 Å and 2 Ba at 2.68 and 3.08 Å", "F7 and F11": "1 Cu at 1.89 to 1.94 Å, 1 Mn at 2.07 Å (Cu–F–Mn 129 to 130°) and 1 Ba at 2.72 to 2.82 Å", "F8 and F14": "1 Mn at 1.83 to 2.04 Å and 2 Ba at 2.58 to 2.93 Å", "F13": "1 Mn at 1.82 Å, 1 Mg at 2.33 Å and 1 Ba at 2.70 Å"}, "shortest_distances_of_other_pairs_Å": {"Mg–Mn": 3.28, "Ba–Mn": 3.56, "Cu–Mn": 3.6, "Cu–Mg": 3.64, "Ba–Cu": 3.76}, "lowest_mixture_of_other_formulas": [{"formula": "BaMnF5", "space_group": "P2_12_12_1", "share_of_atoms": 0.7, "formation_energy_eV_per_atom": -3.454, "structure_is_from": "the Materials Project"}, {"formula": "CuF2", "space_group": "P2_1/c", "share_of_atoms": 0.15, "formation_energy_eV_per_atom": -1.878, "structure_is_from": "the Materials Project"}, {"formula": "MgF2", "space_group": "P4_2/mnm", "share_of_atoms": 0.15, "formation_energy_eV_per_atom": -3.849, "structure_is_from": "the Materials Project"}], "energy_above_that_mixture_meV_per_atom": 26}, "structure": {"cell": {"a": 5.262, "b": 7.287, "c": 14.592, "alpha": 87.02, "beta": 89.92, "gamma": 70.56}, "sites": [["Ba", "2i", 0.2431, 0.3721, 0.3736], ["Ba", "2i", 0.3755, 0.3642, 0.8774], ["Cu", "1a", 0, 0, 0], ["Cu", "1b", 0, 0, 0.5], ["Mg", "2i", 0.0301, 0.0305, 0.7504], ["Mn", "2i", 0.3709, 0.2393, 0.1276], ["Mn", "2i", 0.3925, 0.2315, 0.6243], ["F", "2i", 0.0257, 0.0811, 0.3737], ["F", "2i", 0.0912, 0.271, 0.5438], ["F", "2i", 0.0969, 0.206, 0.2088], ["F", "2i", 0.0979, 0.3004, 0.7288], ["F", "2i", 0.1146, 0.8871, 0.1223], ["F", "2i", 0.1531, 0.4832, 0.0902], ["F", "2i", 0.2368, 0.1438, 0.0117], ["F", "2i", 0.3399, 0.4907, 0.5985], ["F", "2i", 0.3446, 0.7772, 0.2863], ["F", "2i", 0.3622, 0.7162, 0.9533], ["F", "2i", 0.3727, 0.8359, 0.4911], ["F", "2i", 0.3831, 0.9959, 0.8339], ["F", "2i", 0.4073, 0.9837, 0.6584], ["F", "2i", 0.4775, 0.6382, 0.7727]], "relaxed_in": "r²SCAN+U (U = 3 eV on Cu and 1.7 eV on Mn)", "before_relaxation": {"source": "a calculated one from the Materials Project", "space_group": "P1", "cell": {"a": 5.332, "b": 7.475, "c": 14.836, "alpha": 86.4, "beta": 89.93, "gamma": 69.14}, "sites": [["Ba", "1a", 0, 0, 0], ["Ba", "1a", 0.1495, 0.0014, 0.4998], ["Ba", "1a", 0.3691, 0.2629, 0.7531], ["Ba", "1a", 0.5189, 0.263, 0.2534], ["Cu", "1a", 0.7589, 0.6327, 0.6269], ["Cu", "1a", 0.7596, 0.6311, 0.1267], ["Mg", "1a", 0.6947, 0.6317, 0.8767], ["Mg", "1a", 0.8239, 0.6361, 0.3768], ["Mn", "1a", 0.1185, 0.8706, 0.7531], ["Mn", "1a", 0.1611, 0.8694, 0.253], ["Mn", "1a", 0.3573, 0.3928, 0.0001], ["Mn", "1a", 0.4004, 0.394, 0.5001], ["F", "1a", 0.069, 0.4137, 0.9161], ["F", "1a", 0.1153, 0.1261, 0.2259], ["F", "1a", 0.1313, 0.4704, 0.1164], ["F", "1a", 0.1391, 0.3495, 0.5808], ["F", "1a", 0.1582, 0.6392, 0.4645], ["F", "1a", 0.1658, 0.6234, 0.2885], ["F", "1a", 0.2079, 0.3053, 0.3981], ["F", "1a", 0.312, 0.9573, 0.8554], ["F", "1a", 0.3549, 0.6379, 0.964], ["F", "1a", 0.3597, 0.6253, 0.7886], ["F", "1a", 0.3802, 0.9157, 0.6725], ["F", "1a", 0.388, 0.7918, 0.1367], ["F", "1a", 0.4021, 0.1368, 0.0284], ["F", "1a", 0.4468, 0.8491, 0.3377], ["F", "1a", 0.5471, 0.4738, 0.6159], ["F", "1a", 0.612, 0.1384, 0.5293], ["F", "1a", 0.6393, 0.3054, 0.8974], ["F", "1a", 0.6567, 0.7278, 0.502], ["F", "1a", 0.6625, 0.3477, 0.0805], ["F", "1a", 0.6689, 0.4154, 0.4167], ["F", "1a", 0.7497, 0.539, 0.2521], ["F", "1a", 0.7694, 0.7245, 0.0014], ["F", "1a", 0.8492, 0.8501, 0.8368], ["F", "1a", 0.8568, 0.9148, 0.1725], ["F", "1a", 0.8614, 0.5377, 0.7521], ["F", "1a", 0.8766, 0.9522, 0.356], ["F", "1a", 0.908, 0.1264, 0.7242], ["F", "1a", 0.9714, 0.7917, 0.6378]]}}, "notes_on_the_results": {"notes": ["DFT reaches this structure both by itself and after a learned potential has taken the relaxation's first steps. No distortion of lower symmetry was looked for, except any that an order of spins or orbitals brings, so the crystal may be unstable against one.", "The crystal's relaxation began in space group P1 with 40 atoms in the primitive cell, and ended within 0.03 Å of the higher symmetry of space group P-1.", "Through its 10 F, Ba1 shares a face with 1 Mn, edges with 1 Ba, 1 Cu, 1 Mg and 2 Mn, and corners with 4 Ba, 2 Cu, 2 Mg and 2 Mn. Through its 10 F, Ba2 shares a face with 1 Mn, edges with 1 Ba, 1 Cu, 2 Mg and 2 Mn, and corners with 4 Ba, 2 Cu and 2 Mn. Through its 6 F, each Cu shares edges with 2 Ba, and corners with 4 Ba, 2 Mg and 4 Mn. Through its 7 F, Mg shares edges with 3 Ba and 1 Mn, and corners with 2 Ba, 2 Cu and 3 Mn. Through its 6 F, Mn1 shares a face with 1 Ba, edges with 2 Ba, and corners with 2 Ba, 2 Cu and 2 Mg. Through its 6 F, Mn2 shares a face with 1 Ba, edges with 2 Ba and 1 Mg, and corners with 2 Ba, 2 Cu and 1 Mg.", "The formation energy is relative to bcc Ba, Cu's fitted energy, hcp Mg, Mn's fitted energy and F₂'s fitted energy.", "No other structure of this formula was found to lie lower.", "The magnetic order is undecided, since the lowest states are too close to rank with confidence.", "Occupations of the d shells' natural orbitals, out of 1 for each spin, with U = 3 eV on Cu and 1.7 eV on Mn: Cu1, majority 1.00 × 2, 0.99 × 3 and minority 1.00 × 2, 0.99 × 2, 0.22; Cu2, majority 1.00 × 2, 0.99 × 3 and minority 1.00 × 2, 0.99 × 2, 0.22; Mn1, majority 1.00, 0.99 × 3, 0.35 and minority 0.21, 0.14, 0.08, 0.07, 0.05; Mn2, majority 1.00 × 2, 0.99 × 2, 0.35 and minority 0.22, 0.13, 0.08, 0.07, 0.06.", "The electrons with a U may settle in several states, and this is the lowest that a search found in this cell.", "The band gap is direct, at the zone-boundary point k = (0, 0.5, 0). Both edges of the gap belong to the majority spin. The valence bands are as high at the zone-boundary point k = (0, 0.5, 0.5), to within 0.01 eV. Here k is in the reciprocal axes of the conventional cell."]}, "run_times": {"relaxation_and_ground_state": ["The learned potential PET-OMat, first guess at the structure, which DFT may not use (40 atoms): 12 s on 4 vCPUs (AMD EPYC).", "r²SCAN+U single point, 70 runs (spin-polarised): from 23 s (40 atoms, 16 k-points, light settings) to 52 s (80 atoms, 12 k-points, light settings) on 16 vCPUs (AMD EPYC), summing to 43 min.", "r²SCAN+U search for the lowest filling of the orbitals, 3 runs (40 atoms, 6 k-points, spin-polarised, light settings): 86 s to 5.6 min each on 4 vCPUs (AMD EPYC), summing to 12 min.", "r²SCAN+U relaxation, 8 runs (spin-polarised): from 94 s (40 atoms, 16 k-points, 8 steps) to 4.4 min (80 atoms, 56 k-points, 2 steps) on 16 vCPUs (AMD EPYC), summing to 23 min.", "r²SCAN+U single point with band energies, 2 runs (40 atoms, 112 k-points, spin-polarised): 2.8 min (bands at 14 k-points) and 4.7 min (bands at 68 k-points) on 16 vCPUs (AMD EPYC).", "Together these used 20 vCPU-hours."]}}